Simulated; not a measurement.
{"formula": "SnIrO4", "space_group": "Cmmm", "property": "relaxed structure and formation energy", "method": {"name": "r²SCAN", "program": "Our DFT code, and our DFT code for spin–orbit coupling, in r²SCAN's locally collinear form", "known_error": "On oxides and halides in our tests, it missed measured formation enthalpies by 0.07 eV per atom and volumes by 1% on average. Its competing phases and elements may have used any of our builds. Put on one zero, their energies agreed within 0.13 meV per atom in nine of ten, but about one magnetic run in fifty ended in another state."}, "notes": ["A learned potential took the relaxation's first steps, and DFT finished it. No distortion of lower symmetry was looked for, except any that an order of spins or orbitals brings, so the crystal may be unstable against one.", "The values with spin–orbit coupling rest on a further run, with no atom moved and the spins started along c. All the others leave it out. In our tests on six compounds, our DFT code and VASP differed by 0.01 eV per atom on average in the coupling's effect on the formation energy.", "The hull is built from a list of measured and predicted phases of these elements, in the same method. Most of those were relaxed by a learned potential and then loosely by DFT, which in a few left the potential's cell as it was.", "In our tests the cohesive energies of 22 transition metals missed by 0.4 eV per atom on average, and a compound carries its elements' errors in proportion.", "A label such as O1 counts that element's sites, in the structure's order.", "Our list of phases has no other structure of this formula, so none was compared.", "Without a U, r²SCAN can turn an insulating oxide or halide with moments into a metal.", "The magnetic orders were compared without spin–orbit coupling, which is strong on Ir, and can change which is lowest.", "r²SCAN can give a metal moments that are too large, or that the real one lacks, and can choose the wrong order."], "caution": "Some of these results are doubtful; see the notes after them.", "structure": {"cell": {"a": 6.565, "b": 6.562, "c": 3.196}, "sites": [["Sn", "2a", 0, 0, 0], ["Ir", "2c", 0.5, 0, 0.5], ["O", "4g", 0.3161, 0, 0], ["O", "4j", 0, 0.1966, 0.5]], "relaxed_in": "r²SCAN", "before_relaxation": {"source": "a calculated one from the Open Quantum Materials Database", "space_group": "Cmmm", "cell": {"a": 6.563, "b": 6.564, "c": 3.223}, "sites": [["Sn", "2a", 0, 0, 0], ["Ir", "2c", 0.5, 0, 0.5], ["O", "4g", 0.3172, 0, 0], ["O", "4j", 0, 0.1966, 0.5]]}}, "values": {"formation_energy_eV_per_atom": -1.315, "energy_above_hull_meV_per_atom": 94, "cohesive_energy_eV_per_atom": 4.94, "band_gap_eV": 0.0, "states_at_fermi_level_per_eV_per_atom": 0.14, "unenhanced_sommerfeld_coefficient_mJ_per_K2_per_mol_of_atoms": 0.33, "density_g_per_cm3": 9.04, "volume_Å3_per_atom": 11.47, "magnetic_order": "antiferromagnetic", "kind_of_order_is_decided_in_this_method": true, "net_moment_μB_per_formula_unit": 0.0, "formation_energy_with_spin_orbit_eV_per_atom": -1.33, "band_gap_with_spin_orbit_eV": 0.0, "states_at_fermi_level_with_spin_orbit_per_eV_per_atom": 0.29, "dimensions_of_bonding": 3, "is_polar": false, "nearest_neighbours_Å": {"Ir–O": 1.99, "Sn–O": 2.05}, "neighbours": {"Sn": "6 O (4 at 2.05 and 2 at 2.07 Å) [SnO₆ octahedron, angles 78 to 102°]", "Ir": "6 O (2 at 1.99 and 4 at 2.00 Å) [IrO₆ octahedron, angles 74 to 106°]", "O1": "2 Ir at 2.00 Å and 1 Sn at 2.07 Å", "O2": "1 Ir at 1.99 Å and 2 Sn at 2.05 Å"}, "shortest_distances_of_other_pairs_Å": {"Sn–Sn": 3.2, "Ir–Ir": 3.2, "Sn–Ir": 3.65}, "lowest_mixture_of_other_formulas": [{"formula": "IrO2", "space_group": "P4_2/mnm", "share_of_atoms": 0.5, "formation_energy_eV_per_atom": -0.949, "structure_is_from": "the Materials Project"}, {"formula": "SnO2", "space_group": "P4_2/mnm", "share_of_atoms": 0.5, "formation_energy_eV_per_atom": -1.869, "structure_is_from": "the Materials Project"}], "energy_above_that_mixture_meV_per_atom": 94}, "notes_on_the_results": {"notes": ["The states at the Fermi level are averaged over about 0.1 eV. Its bands overlap so little that this average may be what gives it most of them, so they and the Sommerfeld coefficient are only rough.", "Through its 6 O, Sn shares edges with 2 Sn, and corners with 8 Ir. Through its 6 O, Ir shares edges with 2 Ir, and corners with 8 Sn.", "The formation energy is relative to grey Sn, fcc Ir and O₂ molecules.", "It has no gap, as the valence and conduction bands overlap, by at least 0.16 eV.", "With spin–orbit coupling it has no gap, as the valence and conduction bands overlap by at least 0.36 eV. Without it there is none, as they overlap by at least 0.16 eV. The two overlaps come from different k-points, so a change in them needn't all be the coupling's.", "The run with the coupling was started afresh, and also from larger moments. The starts ended within 0.1 meV per atom of each other, and the first is given.", "With spin–orbit coupling, Ir's spin density can point many ways within each atom, and r²SCAN has no unique form for that. The run with it takes the locally collinear form, which follows the spin's direction at each point. The gap and Ir's spin can depend strongly on that choice, and on the code. The projected form, which is our DFT code's default and takes only the spin along one axis, tends to give narrower gaps, and the multicollinear form wider ones. None is known to be the most accurate. We haven't tested this form's energies or densities of states against another code."]}, "run_times": {"relaxation_and_ground_state": ["The learned potential PET-MAD, first guess at the structure, which DFT may not use (6 atoms): 10 s on 4 vCPUs (Intel Xeon).", "Our DFT code, r²SCAN single point, 17 runs: from 5 s (6 atoms, 384 k-points, spin-polarised, light settings) to 30 s (12 atoms, 640 k-points, spin-polarised) on 4 vCPUs, summing to 4.0 min.", "Our DFT code, r²SCAN single point, 4 runs (spin-polarised): from 5 s (12 atoms, 192 k-points, light settings) to 11 s (12 atoms, 640 k-points) on 16 vCPUs (AMD EPYC), summing to 34 s.", "Our DFT code, r²SCAN relaxation, 2 runs (spin-polarised): 7 s (6 atoms, 512 k-points, 6 steps) and 30 s (12 atoms, 640 k-points, 5 steps) on 16 vCPUs (AMD EPYC).", "Our DFT code, r²SCAN relaxation (12 atoms, 256 k-points, spin-polarised, 6 steps): 21 s on 4 vCPUs (AMD EPYC 9R45).", "Our DFT code, r²SCAN single point with band energies (12 atoms, 640 k-points, bands at 407 k-points, spin-polarised): 85 s on 4 vCPUs (AMD EPYC).", "Our DFT code, r²SCAN single point with band energies, 2 runs (12 atoms, 640 k-points, spin-polarised): 13 s (bands at 39 k-points) and 15 s (bands at 45 k-points) on 16 vCPUs (Intel Xeon).", "Our DFT code, r²SCAN single point with band energies (12 atoms, 150 k-points, bands at 14 k-points, with the density of states on a finer mesh, spin-polarised): 2.8 min on 4 vCPUs (Intel Xeon).", "Our DFT code, r²SCAN+SOC single point with band energies, 2 runs (12 atoms, 150 k-points, bands at 14 k-points, with a search for the band edges over many further k-points, with the density of states on a finer mesh): 14 to 26 min each on 4 vCPUs (Intel Xeon).", "Together these used 3.7 vCPU-hours."]}}